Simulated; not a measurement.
{"formula": "SmMgTl", "space_group": "P-62m", "property": "electric field gradients and quadrupole couplings", "method": {"name": "r²SCAN", "program": "our DFT code", "known_error": "In our tests on 74 crystals, 83 quadrupole couplings of various elements lay typically 10% from the measured ones, and within 25% four times in five, though small ones can be far off."}, "notes": ["The gradients are for atoms at rest. Vzz is the tensor's principal value of largest size. A coupling is the size of eQVzz/h, for the isotope's tabulated quadrupole moment Q (Stone, IAEA, INDC(NDS)-0833, 2021). A site's number counts its element's sites in the structure's order.", "Spin–orbit coupling is left out, which can move the gradients at and beside Tl. In our tests it moved some heavy elements' by next to nothing, and Bi's in Bi₂Se₃ by over half.", "We haven't compared a gradient at Tl1 and Tl2 with measurement, so the known error doesn't cover it.", "In our tests on five metals of lanthanides with 4f in the core, each relaxed in both codes, our DFT code's and VASP's gradients at atoms other than the lanthanide and Pt differed by up to a quarter, and small ones and their asymmetries by more.", "Any hyperfine field from the 4f moments of Sm is left out.", "The remaining notes are on the crystal's structure and ground state.", "Sm is calculated as trivalent, with its 4f electrons held in the core, so their moment and levels are left out. Its PAW file is pslibrary's, regenerated with an added f projector that was set by agreement with VASP.", "The ground state's values with spin–orbit coupling are our DFT code's without it, plus the changes that VASP finds in r²SCAN, since our DFT code can't add it with our PAW files that hold 4f electrons in the core."], "caution": "Some of these results are doubtful; see the notes after them.", "structure": {"cell": {"a": 7.632, "c": 4.693}, "sites": [["Sm", "3f", 0.4273, 0, 0], ["Mg", "3g", 0.7573, 0, 0.5], ["Tl", "1a", 0, 0, 0], ["Tl", "2d", "1/3", "2/3", 0.5]], "relaxed_in": "r²SCAN", "starting_structure": "a measured one from the Crystallography Open Database"}, "values": {"sites": {"Sm": {"Vzz_1e21_V_per_m2": null}, "Mg": {"Vzz_1e21_V_per_m2": -0.35, "asymmetry": 0.5, "Vzz_axis": "at right angles to c", "isotope": "25Mg", "quadrupole_coupling_size_MHz": 1.7, "highest_NQR_line_MHz": 0.489}, "Tl1": {"Vzz_1e21_V_per_m2": -5.16, "asymmetry": 0.0}, "Tl2": {"Vzz_1e21_V_per_m2": -18.9, "asymmetry": 0.0}}}, "ground_state": {"method": "r²SCAN", "program": "our DFT code", "energy_above_hull_meV_per_atom": 0, "magnetic_order_without_4f_moments": "none"}, "notes_on_the_results": {"notes": ["In 10²¹ V/m², Vzz comes out as +11.1 (asymmetry 0.89) at Sm. That isn't given as a value, since the 4f electrons are frozen as a round shell, which leaves out their own gradient.", "At Tl1 and Tl2, a coarser mesh of k-points may change the gradient by up to a quarter, or by 0.04 × 10²¹ V/m² where it is small.", "Where the asymmetry is near 1, Vzz's sign and axis say little.", "The remaining notes are on the crystal's structure and ground state.", "Learned potentials relaxed some other structures of this formula and put them higher, and DFT didn't calculate them, so one may still be lower."]}, "run_times": {"this_property": ["Our DFT code, r²SCAN single point with electric field gradients (9 atoms, 2,178 k-points): 20 s on 16 vCPUs (AMD EPYC).", "Our DFT code, r²SCAN single point with electric field gradients (9 atoms, 1,134 k-points): 36 s on 4 vCPUs (AMD EPYC).", "Together these used 7.7 vCPU-minutes."]}}